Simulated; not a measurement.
{"formula": "GeSb4Te4", "space_group": "P-3m1", "property": "relaxed structure and formation energy", "method": {"name": "r²SCAN+rVV10", "program": "dft", "known_error": "On layered crystals in our tests, it missed measured formation enthalpies by 0.08 eV per atom and volumes by 1.9% on average. Its competing phases and elements may have used any of our builds. Put on one zero, their energies agreed within 0.13 meV per atom in nine of ten, but about one magnetic run in fifty ended in another state."}, "notes": ["The values with spin–orbit coupling rest on a further run, with no atom moved. All the others leave it out.", "The hull is built from a list of measured and predicted phases of these elements, in the same method. Most of those were relaxed by a learned potential and then loosely by DFT, which in a few left the potential's cell as it was.", "A label such as Sb1 counts that element's sites, in the structure's order.", "The formation energy is relative to diamond Ge, rhombohedral Sb and trigonal Te.", "Our list of phases has no other structure of this formula, so none was compared.", "The relaxed crystal is itself among the listed phases, one from the Materials Project."], "caution": "Some of these results are doubtful; see the notes after them.", "structure": {"cell": {"a": 4.278, "c": 17.508}, "sites": [["Ge", "1a", 0, 0, 0], ["Sb", "2d", "1/3", "2/3", 0.2088], ["Sb", "2d", "1/3", "2/3", 0.5439], ["Te", "2c", 0, 0, 0.306], ["Te", "2d", "1/3", "2/3", 0.9049]], "relaxed_in": "r²SCAN+rVV10", "before_relaxation": {"source": "a calculated one from the Materials Project", "space_group": "P-3m1", "cell": {"a": 4.334, "c": 17.367}, "sites": [["Ge", "1a", 0, 0, 0], ["Sb", "2d", "1/3", "2/3", 0.2142], ["Sb", "2d", "1/3", "2/3", 0.5445], ["Te", "2c", 0, 0, 0.3128], ["Te", "2d", "1/3", "2/3", 0.9018]]}}, "values": {"formation_energy_eV_per_atom": -0.074, "energy_above_hull_meV_per_atom": 23, "cohesive_energy_eV_per_atom": 2.88, "band_gap_eV": 0.0, "states_at_fermi_level_per_eV_per_atom": 0.03, "unenhanced_sommerfeld_coefficient_mJ_per_K2_per_mol_of_atoms": 0.08, "density_g_per_cm3": 6.4, "volume_Å3_per_atom": 30.83, "magnetic_order": "none", "formation_energy_with_spin_orbit_eV_per_atom": -0.068, "band_gap_with_spin_orbit_eV": 0.0, "states_at_fermi_level_with_spin_orbit_per_eV_per_atom": 0.017, "dimensions_of_bonding": 2, "is_polar": false, "nearest_neighbours_Å": {"Sb–Sb": 2.91, "Ge–Te": 2.98, "Sb–Te": 3.0}, "neighbours": {"Ge": "6 Te at 2.98 Å [GeTe₆ octahedron]", "Sb1": "6 Te (3 at 3.00 and 3 at 3.17 Å) [SbTe₆ octahedron, angles 85 to 92°]", "Sb2": "3 Sb at 2.91 Å and 3 Te at 3.61 Å", "Te1": "6 Sb (3 at 3.00 and 3 at 3.61 Å)", "Te2": "3 Ge at 2.98 Å and 3 Sb at 3.17 Å"}, "lowest_mixture_of_other_formulas": [{"formula": "Sb8Te9", "space_group": "R-3m", "share_of_atoms": 0.84, "formation_energy_eV_per_atom": -0.115}, {"formula": "Ge", "share_of_atoms": 0.111}, {"formula": "Sb", "share_of_atoms": 0.049}], "energy_above_that_mixture_meV_per_atom": 23}, "measured": ["Measured on GeSb4Te4 (trigonal): density 6.507 g/cm³ (calculated from X-ray cell)."], "notes_on_the_results": {"notes": ["DFT reaches this structure both by itself and after a learned potential has taken the relaxation's first steps. No distortion of lower symmetry was looked for, except any that an order of spins or orbitals brings, so the crystal may be unstable against one.", "The states at the Fermi level are averaged over about 0.1 eV. Its bands overlap so little that this average may be what gives it most of them, so they and the Sommerfeld coefficient are only rough.", "Through its 6 Te, Ge shares edges with 6 Ge and 6 Sb, and corners with 6 Sb. Through its 6 Te, Sb1 shares edges with 3 Ge and 9 Sb, and corners with 3 Ge and 3 Sb (Sb–Te–Sb 168°). Through its 3 Te, Sb2 shares edges with 3 Sb, and corners with 9 Sb (Sb–Te–Sb 73 to 168°).", "The strongest bonds, judged by their lengths, form layers, and the shortest contact between those is Sb–Te at 3.61 Å.", "No moments survive from a start with parallel spins.", "It has no gap, as the valence and conduction bands overlap, by at least 0.07 eV.", "With spin–orbit coupling any gap is at most 0.04 eV.", "Its bands, in r²SCAN+rVV10, touch or overlap only slightly, and that functional can close a real gap."]}, "run_times": {"relaxation_and_ground_state": ["The learned potential PET-MAD, first guess at the structure, which DFT may not use (9 atoms): 11 s on 4 vCPUs (AMD EPYC).", "r²SCAN+rVV10 single point, 4 runs (9 atoms): from 7 s (36 k-points, spin-polarised) to 13 s (144 k-points, spin-polarised, light settings) on 4 vCPUs (AMD EPYC), summing to 43 s.", "r²SCAN+rVV10 relaxation, 2 runs (9 atoms): 10 s (441 k-points, 4 steps) and 17 s (162 k-points, 9 steps) on 16 vCPUs (AMD EPYC).", "r²SCAN+rVV10 relaxation (9 atoms, 72 k-points, 6 steps): 19 s on 4 vCPUs (AMD EPYC).", "r²SCAN+rVV10 single point with band energies, 4 runs (9 atoms, 225 k-points): from 8 s (bands at 53 k-points) to 22 s (bands at 309 k-points) on 16 vCPUs (AMD EPYC), summing to 48 s.", "r²SCAN+rVV10 single point with density of states (9 atoms, 98 k-points, 784-point k-mesh for the density of states): 11 s on 16 vCPUs (AMD EPYC).", "r²SCAN+rVV10+SOC single point with density of states (9 atoms, 98 k-points, 784-point k-mesh for the density of states): 83 s on 16 vCPUs (AMD EPYC).", "r²SCAN+rVV10+SOC single point with band energies, 2 runs (9 atoms, 98 k-points): 11 s (bands at 11 k-points) and 18 s (with a search for the band edges over many further k-points) on 16 vCPUs (AMD EPYC).", "Together these used 58 vCPU-minutes."]}}